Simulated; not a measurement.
{"title": "Dissociative adsorption, on bare Mo(110): MoO₂Cl₂ dissociates at its bond to Cl", "sort": "dissociative adsorption", "process": "Steps of this sort occur in chemical vapour and atomic layer deposition. These molecules and this surface are one of many combinations that were calculated for comparison, and need not be a working process.", "equation": "MoO₂Cl₂ → MoO₂Cl* + Cl*", "notation": "A star marks what is bound to the surface.", "surface": "bare Mo(110)", "molecules": ["MoO₂Cl₂, dichlorodioxomolybdenum"], "series": [{"series": "on several surfaces: MoO₂Cl₂ dissociates at its bond to Cl", "what_changes": "the surface", "here": "bare Mo(110)"}, {"series": "on bare Mo(110): a precursor of Mo dissociates at its bond to Cl", "what_changes": "the rest of the precursor", "here": "MoO₂Cl₂"}, {"series": "on bare Mo(110): MoO₂Cl₂ dissociates at its bond to L", "what_changes": "which ligand L reacts", "here": "Cl"}, {"series": "on bare Mo(110): MoO₂Cl₂ loses one Cl after another, the first as it arrives from the gas", "what_changes": "the number of ligands already lost", "here": 0}], "method": {"slab": "The slab was cut from the bulk crystal, with 4 atomic layers. The lowest 2 are held at the bulk's places. The cell has r²SCAN+rVV10's own lattice constants. For this record DFT relaxed all but the 32 held atoms of the slab's 64 (Mo₆₄), in a periodic cell of 10.89 by 10.89 Å at 109° (1.12 nm²) that is 25 Å high.", "dft": "Plane-wave PAW DFT in our DFT code, with a cutoff of 540 eV (around which the plane waves fade out), a 3×3 mesh of k-points centred on Γ, Gaussian smearing of 0.2 eV and a dipole correction. Each gas is one molecule in a box, at the same cutoff. Structures were converged on r²SCAN+rVV10's own forces, to 0.03 eV/Å unless a doubt says otherwise, by our optimiser, in which a learned potential only chooses the next point. Each energy is then a single point with a search for lower electronic states, magnetic ones included. The values in rev-vdW-DF2 and RPBE are such single points on r²SCAN+rVV10's structures, and not those methods' own minima or saddles. RPBE has no dispersion term, so can put a state that dispersion binds, as it does a large adsorbed molecule, far too high.", "search": "Paths were searched with the potential PET-MAD (PET-MAD-S 1.6, learned from r²SCAN without spin), with D3(BJ) added. From 6 choices of reacting atoms it relaxed 274 poses with the bonds half made, tried to climb from 35 of them to saddles, and drove the bonds from 20 other starts, and found 30 paths, repeats included. The choices were of these sorts: over one Mo atom; with the molecule's Mo brought to a Mo atom bonded to ten Mo, and its Cl to a Mo atom bonded to ten Mo; with only the ligand brought to a Mo atom bonded to ten Mo. A second learned potential made 192 further searches for saddles and relaxed 200 poses of the adsorbed gas. One of the lowest paths was then tried in DFT. A lower path, or another reaction altogether, may exist. Any barrier between the gas and the path's start wasn't searched for in DFT.", "zero_point_terms": "They are harmonic, from the vibrations of 6 atoms at and around the reacting bonds, with all the others held. Each is for r²SCAN+rVV10's own states, and needn't suit a method whose value is between others."}, "known_errors": ["This sort of step missed our check against measurements. Against 10 barriers from the gas to the dissociation of H₂, CH₄ and NH₃ on elemental metals, derived from experiments, r²SCAN+rVV10 was off by 0.34 eV on average (55% of their mean size), and too low in 9. Of 24 differences over 0.3 eV between those cases, r²SCAN+rVV10 had the right sign in 24, and was off by 0.26 eV (35%) on average. Most of the references are for a rigid face, where ours relaxes. That of H₂ on Ru is on the way in from the gas, where ours is a later saddle. No precursor was checked.", "In 97 random steps of this kind, searched with one potential, a second search with twice the tries found a path more than 0.1 eV lower, or one with no barrier, in 16, where barriers averaged 0.9 eV. Three slower ones hadn't ended, and neither search can find a mechanism that wasn't among its routes.", "On our structures, mostly of non-metals, VASP's single points repeated 133 of r²SCAN+rVV10's barriers to 0.008 eV on average (1% of their mean size), and 159 reaction energies to 0.012 eV (1%). A finer k-mesh moved such values by under 0.01 eV on average (under 1%), and by 0.17 eV at most.", "Energies are electronic ones, extrapolated to no smearing, with no zero-point, thermal or entropy terms and no spin–orbit coupling. They hold for this slab and coverage, and the slab's size wasn't varied for this case."], "doubts": ["Some of these results are doubtful; see the notes after them."], "reacting_bonds": {"site_and_mechanism": "over one Mo atom", "bonds_to_break": ["Mo65–Cl69"], "pairs_that_the_search_drew_together": ["Mo65–Mo52", "Cl69–Mo52"]}, "outcome": "No barrier was found along this path. DFT followed it downhill to the reacted state. It starts 0.42 eV below the reactants apart, with the gas's nearest atom 3.8 Å from one of the surface's.", "values": [{"quantity": "barrier from the path's start to its end", "definition": "No saddle was found, in r²SCAN+rVV10. The other methods didn't test that.", "eV": {"r²SCAN+rVV10": 0.0}}, {"quantity": "reaction energy, with further reactions", "definition": "The energy of the path's end less that of the reactants apart. It's negative where the step releases energy. The product is the minimum in which this path ends, and may not be the lowest. It isn't that of the equation as written, since other bonds have changed too (in the path's end, Mo59–O66, Mo60–O66, Mo63–Mo65, Mo64–Mo65 and Mo64–O66 formed, and Mo65–O66 lengthened by over a fifth).", "eV": {"r²SCAN+rVV10": -4.93, "rev-vdW-DF2": -4.42, "RPBE": -2.69}, "agreement": "The slab's 2 methods with dispersion agree on the sign, and span 0.51 eV, or 10% of r²SCAN+rVV10's value. RPBE, without dispersion, has the same sign as r²SCAN+rVV10.", "zero_point_term_to_add_eV": {"r²SCAN+rVV10": -0.01}}], "states": {"about": "All of these are r²SCAN+rVV10's, unless a key names another method. An atom's number is its place in the cell, and a bonded neighbour is any atom within about 1.3 times the sum of the covalent radii, which at a saddle can be a mere contact. Energies count from the surface before the step, with any arriving gas far away. Where a molecule has no bound empty level, its LUMO is a state of its box. A d band's centre is taken from 10 eV below the Fermi level to 5 eV above. The dipole is the whole cell's, and is positive where its positive end is on top.", "in_order": [{"state": "the surface before the step", "is": "a minimum", "bonded_neighbours_Å": {"Mo52": "10 Mo at 2.65 to 3.14"}, "bader_charges_e": {"Mo52": -0.07}, "work_function_eV": 4.74, "d_band_centres_from_the_fermi_level_eV": {"Mo52": -0.34}, "dipole_e_Å": 0.08}, {"state": "the arriving gas", "is": "a molecule of MoO₂Cl₂", "lengths_Å": {"Mo65–Cl69": 2.25}, "bonded_neighbours_Å": {"Mo65": "O66 1.68, O67 1.68, Cl69 2.25, Cl68 2.25", "Cl69": "Mo65 2.25"}, "bader_charges_e": {"Mo65": 2.46, "Cl69": -0.48}, "homo_lumo_gap_eV": {"r²SCAN+rVV10": 4.18}}, {"state": "the path's start", "is": "no minimum, but the point from which DFT's free relaxation began, as the potential's search placed it", "energy_eV": -0.42, "lengths_Å": {"Mo65–Cl69": 2.26, "Mo65–Mo52": 4.6, "Cl69–Mo52": 3.76}}, {"state": "the path's end", "is": "a minimum", "energy_eV": -4.93, "lengths_Å": {"Mo65–Cl69": 3.49, "Mo65–Mo52": 2.93, "Cl69–Mo52": 2.53}, "bonded_neighbours_Å": {"Mo52": "Cl69 2.53, 11 Mo at 2.63 to 3.24", "Mo65": "O67 1.80, O66 2.12, Cl68 2.28, Mo64 2.43, Mo52 2.93, Mo63 2.94", "Cl69": "Mo52 2.53, Mo51 2.54, Mo56 2.55"}, "bader_charges_e": {"Mo52": 0.2, "Mo65": 1.35, "Cl69": -0.64, "sum over the atoms from the gas": -2.02}, "work_function_eV": 4.81, "dipole_e_Å": 0.01, "other_bonds_since_the_reactants": "Mo51–Cl69, Mo56–Cl69, Mo59–O66, Mo60–O66, Mo63–Mo65, Mo63–O67, Mo64–Mo65 and Mo64–O66 formed, and Mo65–O66 lengthened by over a fifth"}]}, "structures": {"about": "Positions in Å of the reacting groups and the atoms that hold them, with the vacuum along +z. The slab is periodic in its plane, so two bonded atoms may be printed a cell apart. The minima and saddles are r²SCAN+rVV10's.", "the path's start": "Mo51 5.45 0.00 12.58; Mo52 4.54 2.57 12.60; Mo56 7.26 2.57 12.59; Mo59 0.00 0.00 12.59; Mo60 -0.91 2.57 12.59; Mo63 2.72 0.00 12.60; Mo64 1.82 2.57 12.59; Mo65 3.44 2.83 17.05; O66 2.30 3.91 16.46; O67 2.99 1.29 16.55; Cl68 3.51 2.92 19.30; Cl69 5.46 3.32 16.17", "the path's end": "Mo51 5.50 -0.05 12.61; Mo52 4.41 2.61 12.73; Mo56 7.28 2.55 12.64; Mo59 0.03 0.04 12.65; Mo60 -0.96 2.61 12.65; Mo63 2.84 -0.12 12.74; Mo64 1.77 2.61 12.52; Mo65 2.41 1.96 14.78; O66 0.47 1.69 13.96; O67 2.70 0.19 14.73; Cl68 3.06 3.51 16.32; Cl69 5.87 1.58 14.53"}, "notes_on_the_results": {"doubts": ["Off the path, the search met a minimum at -5.57 eV in r²SCAN+rVV10, in which bonds have already changed (Mo49–Mo65, Mo49–O66, Mo53–Mo65, Mo53–O66, Mo54–O66 and Mo56–Mo65 formed, and Mo65–O66 lengthened by over a fifth, and Mo65–Cl69 parted). So there may be an easier way, and no value counts from it.", "By the path's end, Mo59–O66, Mo60–O66, Mo63–Mo65, Mo64–Mo65 and Mo64–O66 formed, and Mo65–O66 lengthened by over a fifth too. The equation doesn't show that, and the energies include it."]}, "run_times": ["search for the step's paths with the learned potential PET-MAD and D3(BJ) (69 atoms): 2,694 s on 16 vCPUs (AMD EPYC).", "first guesses at the step's saddles with the learned potential PET-MAD and D3(BJ) (69 atoms): 219 s on 16 vCPUs (AMD EPYC).", "searches for saddles and their ends with a learned potential, and not DFT, 3 runs (69 atoms): 30 to 45 s each on one shared H100.", "turning groups about their bonds, with no energies: 2 s on 4 vCPUs (AMD EPYC).", "relaxations with a learned potential, and not DFT, 2 runs (69 atoms): 42 to 43 s each on one shared H100.", "checks of the proposed structures with the learned potential PET-MAD and D3(BJ), 2 runs (69 atoms): 20 to 88 s each on 8 vCPUs (AMD EPYC).", "r²SCAN+rVV10 relaxation in our DFT code, with the learned potential PET-MAD choosing the steps, 9 runs (64 to 69 atoms): 118 to 495 s each on 16 vCPUs (AMD EPYC).", "r²SCAN+rVV10 single point in our DFT code, with a search for lower electronic states, 11 runs (64 to 69 atoms): 667 to 1,104 s each on 16 vCPUs (AMD EPYC).", "r²SCAN+rVV10 relaxation of a molecule in our DFT code, with the learned potential PET-MAD choosing the steps (5 atoms): 17 s on 8 vCPUs (AMD EPYC).", "r²SCAN+rVV10 single point of a molecule in our DFT code, with a search for lower electronic states (5 atoms): 25 s on 8 vCPUs (AMD EPYC).", "r²SCAN+rVV10 search for saddles and their ends in our DFT code, with the learned potential PET-MAD choosing the steps (69 atoms): 1,689 s on 16 vCPUs (Intel Xeon).", "search for the lowest product with the learned potential PET-MAD and D3(BJ) (69 atoms): 343 s on 16 vCPUs (AMD EPYC).", "rev-vdW-DF2 single point of a molecule in our DFT code, with a search for lower electronic states (5 atoms): 18 s on 8 vCPUs (AMD EPYC).", "RPBE single point of a molecule in our DFT code, with a search for lower electronic states (5 atoms): 9 s on 8 vCPUs (AMD EPYC).", "rev-vdW-DF2 single point in our DFT code, with a search for lower electronic states (64 atoms): 755 s on 16 vCPUs (Intel Xeon).", "RPBE single point in our DFT code, with a search for lower electronic states (64 atoms): 371 s on 16 vCPUs (AMD EPYC).", "rev-vdW-DF2 single points on 2 structures in our DFT code, with a search for lower electronic states (69 atoms): 838 s on 16 vCPUs (AMD EPYC).", "RPBE single points on 2 structures in our DFT code, with a search for lower electronic states (69 atoms): 835 s on 16 vCPUs (AMD EPYC).", "r²SCAN+rVV10 force constants by finite differences in our DFT code, 3 runs (64 to 69 atoms): 228 to 1,678 s each on 16 vCPUs (AMD EPYC).", "r²SCAN+rVV10 force constants by finite differences in our DFT code (5 atoms): 70 s on 8 vCPUs (AMD EPYC)."]}